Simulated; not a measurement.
{"formula": "CuAlBr4", "space_group": "P-42c", "property": "point defect", "of": {"defect": "Se on Br's site"}, "method": {"name": "DD-RSH-CAM supercell at one k-point, with the atoms held where r²SCAN+rVV10 left them after a search in PBEsol, and corrected for its size", "program": "VASP 6.6.1, with our DFT code for the band gap and the permittivities, and pydefect 0.10.1 for the correction", "known_error": "Four deep acceptors' levels were 0.4 to 1.2 eV deeper than measured."}, "notes": ["Charges from +1 to −1 were calculated, in a supercell of 48 atoms whose images lie 11.2 Å apart. There, at one mean-value k-point, away from Γ, VASP relaxed eight defect structures with PBEsol, and then, with r²SCAN+rVV10, the best at each charge that the defect held. A relaxation stops, often at its first step in the second functional, once it is predicted to gain under 4 meV more in the first or 8 meV in the second, and that gain is counted. One that runs out of steps may have up to 50 meV left. The size correction (after Kumagai and Oba) uses a static permittivity of 4.6 to 5.6 by axis.", "Only the nearest neighbours are listed, so longer bonds may be left out.", "The remaining notes are on the crystal's structure and ground state.", "r²SCAN+rVV10 puts Cu's and Ag's filled d levels too high, so such a compound's gap is typically 1 to 2 eV too narrow, and can close."], "caution": "Some of these results are doubtful; see the notes after them.", "values": {"host_band_gap_eV": 6.12, "stable_charges": [0, -1], "further_charges_may_be_stable": true, "transition_levels": [{"charges": "0/-1", "above_valence_band_eV": 3.42, "below_conduction_band_eV": 2.7}]}, "structure": {"cell": {"a": 5.617, "c": 10.573}, "sites": [["Cu", "2e", 0, 0, 0], ["Al", "2b", 0.5, 0, 0.25], ["Br", "8n", 0.2479, 0.265, 0.6267]], "relaxed_in": "r²SCAN+rVV10", "starting_structure": "a measured one from the Crystallography Open Database"}, "ground_state": {"method": "r²SCAN+rVV10", "program": "our DFT code", "energy_above_hull_meV_per_atom": 0, "magnetic_order": "none"}, "notes_on_the_results": {"notes": ["VASP then ran DD-RSH-CAM on three of the defect's structures and on the perfect cell, with the atoms held. Those are the states that were stable in r²SCAN or might become so, and the hybrid hasn't tested any other charge. The valence-band top is the perfect cell's highest level, moved by r²SCAN's step from its k-point to the true top, and the gap of 6.1 eV is DD-RSH-CAM's by our DFT code. DD-RSH-CAM's share of exact exchange falls from 100% at short range to 28% at long range, which is the inverse of the crystal's electronic permittivity, and is half way between at 0.4 Å. In our tests DD-RSH-CAM gives Cu₂O its measured gap, but makes those of CuCl, CuBr and CuI 0.5 to 0.8 eV too wide.", "As the Fermi level rises through the gap, the defect's charge goes from 0 to −1. (0/−1) lies 3.42 eV above the valence-band top and 2.70 eV below the conduction-band bottom. No positive state was found to be stable in the gap (though the crossing (+1/0) lies only 0.47 eV inside the valence band).", "Counting from the valence-band top, the study from r²SCAN+rVV10's energies, in HSE06's gap of 4.0 eV, has (0/−1) at 1.88 eV. That puts (0/−1) 2.11 eV below HSE06's conduction-band bottom.", "At a charge of −1, it has 1 Al at 2.25 Å and 1 Cu at 2.29 Å, where Br had 1 Al at 2.32 Å and 1 Cu at 2.44 Å, and lies 0.3 Å off the site. At a charge of 0, with one unpaired electron and 89% of the atoms' spin on one Cu, it has 1 Cu at 2.27 Å and 1 Al at 2.34 Å, where Br had 1 Al at 2.32 Å and 1 Cu at 2.44 Å.", "At a charge of +1, DD-RSH-CAM leaves a force of 1.6 eV/Å, net of any in the perfect cell, on an atom of a localised state that misses being stable by 0.47 eV, so that state might gain up to some tenths of an eV by relaxing.", "The study in r²SCAN has these doubts, which the hybrid hasn't tested. A second hole may bond this Se to a neighbouring anion, and the search began from few such forms, if any. In our runs most acceptors of this kind with so deep a level also had a stable positive charge, so one may have been missed here, with its level."]}, "run_times": {"this_property": ["Our DFT code, r²SCAN DFPT permittivity and Born charges with their ground state (12 atoms, 75 k-points, further k-points of its own for the field's response): 14 s on 16 vCPUs (AMD EPYC).", "Our DFT code, RPA@r²SCAN dielectric matrix at one q-point with its ground state (12 atoms, 2 k-points, 1,392 empty bands, 150 eV screening cutoff): 35 s on 16 vCPUs (AMD EPYC).", "Our DFT code, DD-RSH-CAM single point (12 atoms, 32 k-points): 49 s on 16 vCPUs (Intel Xeon).", "Our DFT code, DD-RSH-CAM's screened stand-in single point with band energies (12 atoms, 32 k-points, bands at 1 k-point): 55 s on 16 vCPUs (Intel Xeon).", "Our DFT code, r²SCAN single point, 2 runs (12 atoms): 8 s (36 k-points) and 15 s (128 k-points) on 4 vCPUs (AMD EPYC).", "Our DFT code, r²SCAN single point with band energies, 3 runs (12 atoms): from 6 s (36 k-points, bands at 6 k-points) to 17 s (36 k-points, bands at 43 k-points) on 4 vCPUs (AMD EPYC), summing to 37 s.", "Our DFT code, HSE06 single point with band energies (12 atoms, 32 k-points, bands at 1 k-point): 52 s on 16 vCPUs (AMD EPYC).", "Our DFT code, r²SCAN DFPT Γ-point phonons, permittivity and Born charges with their ground state (12 atoms, 75 k-points, further k-points of its own for the field's response): 38 s on 16 vCPUs (AMD EPYC).", "pydefect, finite-size charge corrections, 10 runs: 1 to 2 s each on 4 vCPUs (AMD EPYC), summing to 18 s.", "Its runs, timed or not, include those on the perfect crystal, and the semilocal search for the defect's structures."]}}